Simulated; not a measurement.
{"property": "capture of carriers at a defect's level", "host": "germanium", "formula": "Ge", "space_group": "Fd-3m", "defect": "S on a site of Ge", "symbol": "S_Ge", "level": "(+2/+1)", "series": ["Capture at the levels of S_Ge in germanium", "Capture at the (+2/+1) level of S_Ge in germanium, alone and with a neighbouring defect", "Capture at the (+2/+1) level of defects on a site of Ge in germanium", "Capture at the (+2/+1) level of S on a group-IV site, in several hosts"], "method": "Every value is calculated by DFT, and not measured, in our plane-wave PAW DFT code. Each is under its method's name: the screened hybrid HSE06; DD-r²SCAN, which is r²SCAN with a share of 1/ε∞ = 0.065 of unscreened exact exchange; the middle-range hybrid HISS; or plain r²SCAN, whose gap is too narrow. The cell has 216 sites, on the measured lattice (at 298 K, doi:10.1107/S0021889875010965), with a shifted 2×2×2 k-mesh and smooth cutoffs centred on 360 eV (HSE06 and HISS) and 390 eV (DD-r²SCAN and r²SCAN). The defect's runs and the band edges take large frozen cores for Ge. Each charge's start came from a search of many sites, shapes and spins in r²SCAN and HSE06, on an earlier build. HSE06 relaxed those starts. To find two states that a downhill path joins, one charge's structure is then given the other charge and relaxed. Each method relaxed both states at those spins, and followed each along the line through the minima, with closed shells kept unpolarised. Lower electronic states were searched for at both minima's structures, and not at the other points. The points take a looser SCF tolerance than the default, which moved a test's energy by under 0.2 meV. Where the carrier leaves its orbital on the defect, the difference of the two curves is extended as a straight line. Levels have Kumagai and Oba's correction (Phys. Rev. B 89, 195205), and count from that method's own band edges. Cross-sections follow Alkauskas, Yan and Van de Walle (Phys. Rev. B 90, 075202), on each method's anharmonic curves. All take HSE06's electron–phonon coupling with the bands within 26 meV of the edge, uncorrected for the cell's charge, and a point charge's Sommerfeld factor at HSE06's harmonic mean mass. That analysis is by our own code. There is no spin–orbit coupling, dispersion term, vibrational entropy or narrowing of the gap by vibrations.", "lab_check": {"result": "This kind missed most of the marks that were set before it was compared with measurements. Only its levels passed. The figures are HSE06's, mostly for Si, Ge and GaN, and no gate oxide or silicon nitride was checked.", "levels": "Passed in HSE06 and DD-r²SCAN, and missed in the other two. 55 of 57 were found, and missed by 0.13 eV on average (10% of the gap), and by up to 0.67. DD-r²SCAN's missed by 0.13, HISS's by 0.18 and r²SCAN's by 0.28. Differences within a host missed by 0.14 eV, which is 90% of their mean size, though those over 0.2 eV had the right sign in 93% of pairs. The only three in oxides (Ga₂O₃ and ZnO) were all about 0.4 eV too shallow (34 to 71% of their depth). HSE06's gaps of GaN and AlN are 8% too narrow, and the other hybrids' 5 to 16% too wide. Oxides' gaps may be further off.", "relaxation_energies": "Missed. 20 were too large by 0.17 eV on average (53% of the measured mean), as an offset and not a factor, and the other hybrids' were larger still. In GaN about 0.07 eV of that comes from how the measured ones are defined. Changes within a host were good to 28%, and those over 0.1 eV had the right sign in 96% of pairs. Ten phonon energies were 37% too low, largely as they leave out the ions beyond the cell.", "light": "Missed. All 16 energies were too low, by 0.45 eV on average (17%; DD-r²SCAN's missed by 12% and HISS's by 11%) and by up to 1.3 in ZnO, though changes over 0.2 eV within a host all had the right sign. Ten widths in GaN were within 11% on average, but their order was unreliable.", "cross_sections": "Missed badly. 30 of 44 got a value. The 16 that release under three times their relaxation energy were off by a median factor of 10, and by up to 10⁵. The other 14 were off by a median factor of about 6,000, and by up to 10¹⁰ or more, nearly all too low, as were all 7 at attractive centres.", "barriers": "Missed. The cross-sections' own had a value for only 11, which missed by 0.02 eV on average, or as much as their size. Of the 16 classical barriers on the curves, 8 were under 0.1 eV, and the rest were 0.12 to 2.3 eV. So a high barrier or a small cross-section here doesn't show that the real capture is slow."}, "known_error": "A random sample, of 69 levels of 25 defects, was repeated in HSE06 in a cell about twice as large, at one k-point. In gaps over 2 eV the levels moved by 0.3% of the gap on average, the relaxation energies by 1.5% of their mean and the barriers by 5% of theirs. In narrower gaps those were 1.3%, 7% and 27%, the last mostly in a few cases. Cross-sections typically moved under twofold, but at worst by over 10⁵ (in Ge). By the later, fuller set of those repeats, about one in nine distances between the minima, and one in seven Huang–Rhys factors, moved by 10% or more. Searching 26 crossings in all coordinates changed their barriers by about 20% of their mean, and lowered 5 by over 0.1 eV. In a small cell, VASP's HSE06 repeated 172 sums of the two relaxation energies to 0.3% of their mean in the wider gaps, and to 0.5% in the narrower. In one more it ended in another electronic state, and was 55% higher. A barrier that rests on an extended curve is rough. Searching 61 defects again, with three times the random moves, found a lower state at 7 of their 183 stable charges (4%).", "definitions": "Q is the mass-weighted distance along the straight line from the higher charge's minimum (x = 0) to the lower's (x = 1). A charge's relaxation energy is its energy at the other's structure above its own minimum. Its phonon energy is from the cell's curvature along Q about that minimum, and its Huang–Rhys factor counts the phonons in its relaxation. A barrier on the curves is the least classical energy at which the two states meet, with the carrier at its band's edge. Tunnelling or a crossing off the line can make a real activation energy far lower, and a repulsive centre's field adds to it. Marcus's is (released − λ)²/4λ, for the mean relaxation energy λ, where the two are within twofold. A capture is inverted if it releases more than the final charge's relaxation energy. Light's energies are vertical ones, between the level and that band's edge. They're given where they lie in the gap and both charges keep the carrier on the defect, and don't show that it glows. A width is at half height, for a Gaussian. It takes one vibration along the line for all those in the cell, and so is narrower than they would give wherever soft and stiff ones both take part. A cross-section is for direct capture by many phonons alone, into one final structure, and is the coefficient over √(3kT/m), with the density-of-states mass. It leaves out capture through excited or hydrogen-like states, other vibrations, Auger capture and light, so a real one can be far larger. The carrier is taken to be in its band, though many oxides trap holes by themselves. A host's atom between the sites, with an empty site beside it, has sometimes just swung aside by about 1 Å, with its bonds whole. A small v is a vacancy.", "band_gap_eV": {"HSE06": 0.79, "DD-r²SCAN": 0.7, "HISS": 1.06, "r²SCAN": 0.45}, "level_above_valence_band_eV": {"HSE06": 0.29, "DD-r²SCAN": 0.19, "HISS": 0.5, "r²SCAN": 0.03}, "distance_between_the_minima_u½Å": {"HSE06": 0.72, "DD-r²SCAN": 0.71, "HISS": 0.73, "r²SCAN": 0.63}, "longest_move_of_an_atom_Å": {"HSE06": 0.02, "DD-r²SCAN": 0.02, "HISS": 0.02, "r²SCAN": 0.01}, "states": [{"charge": 2, "net_spin_μB": 0, "structure_in_HSE06": "One S lies on a 4-fold site of Ge, with 4 Ge at 2.51 Å.", "relaxation_energy_eV": {"HSE06": 0.03, "DD-r²SCAN": 0.02, "HISS": 0.03, "r²SCAN": 0.02}, "phonon_energy_meV": {"HSE06": 20, "DD-r²SCAN": 20, "HISS": 21, "r²SCAN": 20}, "Huang_Rhys_factor": {"HSE06": 1.3, "DD-r²SCAN": 1.2, "HISS": 1.3, "r²SCAN": 0.99}}, {"charge": 1, "net_spin_μB": 1, "structure_in_HSE06": "One S lies on a 4-fold site of Ge, with 4 Ge at 2.52 Å.", "relaxation_energy_eV": {"HSE06": 0.02, "DD-r²SCAN": 0.02, "HISS": 0.03, "r²SCAN": 0.02}, "phonon_energy_meV": {"HSE06": 20, "DD-r²SCAN": 20, "HISS": 21, "r²SCAN": 20}, "Huang_Rhys_factor": {"HSE06": 1.2, "DD-r²SCAN": 1.2, "HISS": 1.3, "r²SCAN": 0.96}}], "electron_capture": {"reaction": "S_Ge(+2) + e⁻ → S_Ge(+1)", "centre": "attractive", "energy_released_eV": {"HSE06": 0.51, "DD-r²SCAN": 0.52, "HISS": 0.56, "r²SCAN": 0.42}, "barrier_rests_on_an_extended_curve_in": "HSE06, DD-r²SCAN, HISS and r²SCAN", "barrier_on_the_curves_eV": {"HSE06": "over 2.5", "DD-r²SCAN": "over 2.5", "HISS": "over 2.5", "r²SCAN": "over 2.5"}, "Marcus's_barrier_eV": {"HSE06": 2.3, "DD-r²SCAN": 2.49, "HISS": "over 2.5", "r²SCAN": 2.01}, "emitted_light_eV": {"HSE06": 0.48, "DD-r²SCAN": 0.49, "HISS": 0.54, "r²SCAN": 0.4}, "its_width_at_0_K_eV": {"HSE06": 0.05, "DD-r²SCAN": 0.05, "HISS": 0.06, "r²SCAN": 0.05}, "absorbed_light_that_frees_the_carrier_eV": {"HSE06": 0.53, "DD-r²SCAN": 0.54, "HISS": 0.59, "r²SCAN": 0.44}, "doubts_on_the_cross_section": "In HSE06 the capture releases over three times its relaxation energy, where one vibration gives far too little, and other routes usually take over. An attractive centre often captures much faster through its hydrogen-like states.", "direct_multiphonon_cross_section_at_300_K_cm²": {"HSE06": "under 1e-24", "DD-r²SCAN": "under 1e-24", "HISS": "under 1e-24", "r²SCAN": "under 1e-24"}, "in_HSE06": {"coupling_eV_per_u½Å": 0.018, "coupling_taken_at": "S_Ge(+1)", "Sommerfeld_factor_at_300_K": 7.4}}, "hole_capture": {"reaction": "S_Ge(+1) + h⁺ → S_Ge(+2)", "centre": "repulsive", "energy_released_eV": {"HSE06": 0.29, "DD-r²SCAN": 0.19, "HISS": 0.5, "r²SCAN": 0.03}, "barrier_on_the_curves_eV": {"HSE06": 0.6, "DD-r²SCAN": 0.24, "HISS": 1.85, "r²SCAN": 0.0}, "Marcus's_barrier_eV": {"HSE06": 0.67, "DD-r²SCAN": 0.27, "HISS": 1.99, "r²SCAN": 0.0}, "emitted_light_eV": {"HSE06": 0.26, "DD-r²SCAN": 0.16, "HISS": 0.47}, "its_width_at_0_K_eV": {"HSE06": 0.05, "DD-r²SCAN": 0.05, "HISS": 0.06}, "absorbed_light_that_frees_the_carrier_eV": {"HSE06": 0.31, "DD-r²SCAN": 0.21, "HISS": 0.53}, "doubts_on_the_cross_section": "In HSE06 the capture releases over three times its relaxation energy, where one vibration gives far too little, and other routes usually take over. The coupling along the line is very weak, as it is where symmetry forbids it, so other vibrations, or a band just past the edge, may carry the capture.", "direct_multiphonon_cross_section_at_300_K_cm²": {"HSE06": "under 1e-24", "DD-r²SCAN": 3.2e-22, "HISS": "under 1e-24", "r²SCAN": 2e-20}, "in_HSE06": {"coupling_eV_per_u½Å": 0.0001, "coupling_taken_at": "S_Ge(+2)", "Sommerfeld_factor_at_300_K": 0.24}}, "agreement_between_methods": {"the_level_lies": {"in the gap's lower half": "HSE06, DD-r²SCAN, HISS and r²SCAN"}, "the_lower_barrier_on_the_curves_is": {"the hole's": "HSE06, DD-r²SCAN, HISS and r²SCAN"}, "the_electron's_capture_is": {"inverted": "HSE06, DD-r²SCAN, HISS and r²SCAN"}, "the_hole's_capture_is": {"inverted": "HSE06, DD-r²SCAN, HISS and r²SCAN"}, "range_of_λ_among_the_hybrids_as_percent_of_its_mean": 13}, "atoms_in_HSE06": {"orbital_that_takes_the_carrier": "By Löwdin's projections at x = 0.5 and one k-point, which can make like atoms differ, it has 12% on Ge3 (mostly p), 12% on Ge2 (mostly p), 12% on Ge1 (mostly p), 9% on S1 (mostly s) and 8% on Ge4 (mostly p), and 16% on the half of the atoms that is furthest from the defect.", "bonds_and_near_distances_that_change_most_Å_from_+2_to_+1": ["Ge12–Ge2 2.462 → 2.450", "Ge7–Ge1 2.462 → 2.450", "Ge9–Ge1 2.462 → 2.450", "Ge8–Ge3 2.462 → 2.450", "Ge2–Ge5 2.462 → 2.450", "Ge10–Ge2 2.462 → 2.450"], "columns": "atom | place at x = 0, in Å from the defect's middle | move to x = 1, in Å | moments at x = 0 and 1, in μB", "nearest_atoms": ["S1 | 0.00 0.00 0.00 | 0.00 0.00 0.00 | 0.00 0.06", "Ge1 | -1.45 -1.45 1.45 | -0.01 -0.01 0.01 | 0.00 0.10", "Ge2 | 1.45 -1.45 -1.45 | 0.01 -0.01 -0.01 | 0.00 0.10", "Ge3 | 1.45 1.45 1.45 | 0.01 0.01 0.01 | 0.00 0.10", "Ge4 | -1.45 1.45 -1.45 | 0.00 0.00 0.00 | 0.00 0.10", "Ge5 | 2.83 0.04 -2.83 | 0.00 -0.02 0.00 | 0.00 0.01", "Ge6 | -2.83 -0.04 -2.83 | 0.00 0.02 0.00 | 0.00 0.01", "Ge7 | -2.83 0.04 2.83 | 0.00 -0.02 0.00 | 0.00 0.01", "Ge8 | -0.04 2.83 2.84 | 0.02 0.00 0.00 | 0.00 0.01", "Ge9 | -2.83 -2.84 -0.04 | 0.00 0.00 0.02 | 0.00 0.01", "Ge10 | 2.83 -2.84 0.04 | 0.00 0.00 -0.02 | 0.00 0.01", "Ge11 | 2.83 -0.04 2.84 | 0.00 0.02 0.00 | 0.00 0.01", "Ge12 | -0.04 -2.84 -2.83 | 0.02 0.00 0.00 | 0.00 0.01"]}, "curves_in_HSE06": {"columns": "x | Q in u½Å | the cell's energy in eV above its own minimum, of S_Ge(+2) | of S_Ge(+1). Brackets mark a point that the curve leaves out, as one charge's electrons are changing their state there or before it, and a dash one that wasn't obtained.", "points": ["-10.39 | -7.51 | 2.592 | –", "-7.55 | -5.46 | 1.393 | (1.648)", "-4.90 | -3.54 | 0.595 | (0.810)", "-2.34 | -1.69 | 0.138 | 0.269", "0.00 | 0.00 | 0.000 | 0.025", "0.50 | 0.36 | 0.006 | 0.006", "1.00 | 0.72 | 0.026 | 0.000", "3.37 | 2.44 | 0.295 | 0.143", "5.84 | 4.22 | 0.894 | 0.606", "8.32 | 6.02 | 1.831 | 1.405", "10.89 | 7.88 | 3.175 | 2.605"]}, "host_crystal": {"primitive_cell_Å": ["0.0000 2.8289 -2.8289", "-2.8285 -2.8288 0.0000", "0.0000 2.8289 2.8289"], "supercell_matrix": [[3, 6, 3], [3, 0, 3], [3, 0, -3]], "nearest_image_Å": 17, "means_over_directions_in_HSE06": {"optical_permittivity": 15.36, "static_permittivity": 15.4}, "masses_of_one_band_and_valley_in_HSE06": {"electron": {"density_of_states": 0.21, "harmonic_mean": 0.12}, "hole": {"density_of_states": 0.39, "harmonic_mean": 0.077}}}, "run_times": ["HSE06 relaxation and search for lower electronic states in our DFT code, 3 runs (216 atoms): 29 to 50 s each on one H200.", "HSE06 in our DFT code: both charges' relaxations, the points of both curves, and the searches for lower electronic states (216 atoms): 273 s on one H200.", "HSE06 relaxation of the perfect supercell, and band edges in the primitive cell, in our DFT code (216 atoms): 15 s on one H100.", "HSE06 electron–phonon couplings with the band edges in our DFT code (216 atoms): 270 s on one H200.", "DD-r²SCAN in our DFT code: both charges' relaxations, the points of both curves, and the searches for lower electronic states (216 atoms): 395 s on one H200.", "DD-r²SCAN relaxation of the perfect supercell, and band edges in the primitive cell, in our DFT code (216 atoms): 21 s on one H200.", "HISS in our DFT code: both charges' relaxations, the points of both curves, and the searches for lower electronic states (216 atoms): 274 s on one H200.", "HISS relaxation of the perfect supercell, and band edges in the primitive cell, in our DFT code (216 atoms): 36 s on one H200.", "r²SCAN in our DFT code: both charges' relaxations, the points of both curves, and the searches for lower electronic states (216 atoms): 3,453 s on 32 vCPUs (Intel Xeon).", "r²SCAN relaxation of the perfect supercell, and band edges in the primitive cell, in our DFT code (216 atoms): 46 s on 32 vCPUs (AMD EPYC)."]}